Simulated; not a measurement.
{"formula": "YAl3(BO3)4", "space_group": "R32", "property": "thermal expansion", "method": {"name": "the quasi-harmonic approximation to first order (Grüneisen's relation), by finite displacements in r²SCAN", "program": "The DFT code for the forces and stresses, with our own scripts for the phonons and their sums", "known_error": "In our test of r²SCAN on 31 insulators without moments, mostly simple and all bonded in three dimensions, the mean coefficient near 300 K was typically 9% from the measured one, and nine in ten were within 20%, while the seven whose axes were compared, all uniaxial, were typically 1 × 10⁻⁶/K off along an axis and 4 at worst, which a crystal that expands more may exceed."}, "notes": ["The phonons are frozen waves at 2 special wavevectors, in supercells of up to 40 atoms, with the crystal pulled and pushed by up to 0.8%.", "The modes and the stiffness are kept as at 0 K, so above 300 K a real crystal's coefficient usually rises further than these do.", "The full quasi-harmonic approximation, which lets the crystal soften as it swells and here, as a simplification, takes each frequency as a straight line in the strain, tends to overshoot in insulators.", "The listed modes are at the volume of 0 K, and their Grüneisen parameters are for pressure from all sides. A single mode's is less sure than a group's, above all at a low frequency.", "Left out are defects, melting and other changes of phase, and any anharmonicity beyond the modes' shift with strain.", "A mean coefficient is over the directions, and at one temperature unless a range is named. The bulk moduli are Reuss's bound. Those at 0 and 300 K are the static lattice's at those temperatures' volumes, so they have only the softening that comes from swelling. The modes are grouped by frequency, and their Grüneisen parameters are weighted by heat capacity. Those, the thermal pressures and any compliances are at the volume of 0 K with zero-point motion, and the mean coefficient is the thermal pressure over three times the modulus there.", "Wavevectors q are in the reciprocal axes of the conventional cell. After ≡ comes the shortest equivalent one.", "The remaining notes are on the crystal's structure and ground state.", "The gap in r²SCAN is typically 20 to 30% too narrow, by our tests."], "values": {"mean_linear_expansion_at_300_K_1e-6_per_K": 4.3, "expansion_by_axis_at_300_K_1e-6_per_K": {"a": 1.5, "b": 1.5, "c": 9.8}, "thermal_pressure_by_axis_at_300_K_MPa_per_K": {"a": 1.8, "b": 1.8, "c": 2.9}, "compliances_at_0_K_per_TPa": {"S11 + S12": 1.83, "S13": -0.64, "S33": 4.18}, "mean_linear_expansion_by_temperature_1e-6_per_K": {"100 K": 0.7, "200 K": 2.9, "300 K": 4.3, "400 K": 5.1, "500 K": 5.6, "700 K": 6.2, "1000 K": 6.6, "1300 K": 6.8}, "mean_linear_expansion_from_300_to_1000_K_1e-6_per_K": 5.9, "fully_quasi_harmonic_expansion_at_300_K_1e-6_per_K": 4.3, "mean_gruneisen_parameter_at_300_K": 0.91, "mean_frequency_by_third_of_the_modes_cm-1": {"lowest": 249, "middle": 486, "highest": 1013}, "gruneisen_parameter_by_third_of_the_modes": {"lowest": 0.6, "middle": 1.4, "highest": 0.5}, "part_of_mean_expansion_by_third_of_the_modes_1e-6_per_K": {"lowest": 1.5, "middle": 2.4, "highest": 0.3}, "thermal_pressure_at_300_K_MPa_per_K": 2.4, "zero_point_swelling_percent_of_volume": 0.86, "volume_at_300_K_Å3_per_atom": 9.09, "density_at_300_K_g_per_cm3": 3.7, "static_bulk_modulus_GPa": 196, "bulk_modulus_at_0_K_GPa": 190, "bulk_modulus_at_300_K_GPa": 189, "heat_capacity_at_constant_pressure_at_300_K_J_per_K_mol_atoms": 14.7, "specific_heat_at_300_K_J_per_g_K": 0.725, "calculated_wavevectors": [{"at": "q = (1/2, 0, 1/2)", "percent_of_zone": 50.0, "modes_as_cm-1_and_gruneisen_parameter": [[80, -1.4], [102, 0.6], [156, 0.7], [170, 0.53], [178, 0.24], [184, 0.99], [211, 0.65], [225, 0.37], [242, 0.46], [253, 0.44], [268, 0.6], [275, 0.77], [286, 1.38], [303, 0.61], [305, 1.2], [319, 1.22], [321, 0.59], [329, 0.79], [342, 1.11], [349, 0.76], [360, 1.36], [382, 1.38], [387, 1.21], [400, 0.97], [403, 1.49], [418, 1.17], [420, 1.27], [451, 1.74], [463, 2.16], [479, 1.25], [482, 1.89], [488, 2.15], [494, 2.12], [508, 1.84], [515, 1.16], [538, 1.93], [612, 0.64], [631, 0.64], [647, 0.62], [660, 0.73], [676, 0.67], [686, 0.86], [697, 0.54], [705, 0.43], [740, 0.2], [740, 0.18], [762, 0.17], [799, 0.27], [964, 0.81], [995, 0.74], [1006, 0.76], [1008, 0.76], [1249, 0.82], [1252, 0.82], [1278, 0.76], [1296, 0.76], [1311, 0.73], [1336, 0.69], [1354, 0.67], [1389, 0.68]]}, {"at": "q = (0, 1/2, 1) ≡ (1/2, 1/2, 0)", "percent_of_zone": 50.0, "modes_as_cm-1_and_gruneisen_parameter": [[84, -1.3], [110, -1.0], [139, 1.2], [173, 1.26], [203, 0.44], [207, 0.63], [222, 0.54], [241, 0.64], [255, 0.33], [268, 0.67], [270, 1.41], [283, 0.83], [287, 0.6], [303, 0.93], [303, 1.0], [321, 0.95], [335, 1.61], [340, 0.95], [353, 0.97], [362, 1.98], [365, 1.44], [372, 1.53], [387, 1.62], [399, 1.51], [411, 1.18], [422, 1.21], [429, 1.25], [432, 1.59], [452, 1.53], [472, 1.69], [474, 1.21], [483, 2.03], [485, 0.91], [495, 1.78], [505, 2.03], [531, 1.18], [628, 0.59], [629, 0.64], [644, 0.6], [667, 0.87], [678, 0.76], [685, -0.28], [698, 0.75], [704, 0.74], [712, 0.75], [749, 0.13], [773, 0.28], [784, 0.08], [979, 0.84], [998, 0.76], [1000, 0.76], [1016, 0.78], [1220, 0.86], [1237, 0.82], [1263, 0.79], [1301, 0.75], [1324, 0.69], [1337, 0.73], [1352, 0.69], [1454, 0.67]]}]}, "measured": ["Measured: density 3.72 g/cm³ (huntite type, single crystal).", "Measured: density 3.7 g/cm³.", "Measured: heat capacity 274 J/(mol K), or 13.7 J/(K·mol of atoms) (single crystal, 298 K).", "Measured: heat capacity 274 J/(mol K) (single crystal, 298 K).", "Measured: heat capacity 13.7 J/(K·mol of atoms) (single crystal, 298 K).", "Measured: linear thermal expansion coefficient 3.88 10⁻⁶/K (single crystal, along a).", "Measured: linear thermal expansion coefficient 12.5 10⁻⁶/K (single crystal, along c).", "Measured: volume 9.02 Å³/atom (diffraction).", "Measured: volume 9.03 Å³/atom (diffraction)."], "structure": {"cell": {"a": 9.286, "c": 7.225}, "sites": [["Y", "3a", 0, 0, 0], ["Al", "9d", 0.4442, 0, 0], ["B", "3b", 0, 0, 0.5], ["B", "9e", 0.557, 0, 0.5], ["O", "9e", 0.1488, 0, 0.5], ["O", "9e", 0.4087, 0, 0.5], ["O", "18f", 0.0331, 0.816, 0.1881]], "relaxed_in": "r²SCAN", "starting_structure": "a calculated one from the Materials Project"}, "ground_state": {"method": "r²SCAN", "program": "dft", "energy_above_hull_meV_per_atom": 0, "magnetic_order": "none"}, "notes_on_the_results": {"notes": ["As a check, a set that samples the zone more coarsely (one special wavevector, in a supercell of 40 atoms) gives a mean coefficient of 4.2 × 10⁻⁶/K and a mean Grüneisen parameter of 0.90, both at 300 K. Along an axis the two sets' coefficients differ by up to 0.2 × 10⁻⁶/K. Both sets were chosen by the learned potentials PET-OMAD and PET-MAD, which give 4.5 and 5.0 × 10⁻⁶/K for the mean coefficient at 300 K, on structures that the potentials relaxed and DFT didn't.", "In the coarser set of wavevectors, the Grüneisen parameters of the groups of modes differ by up to 0.03, and their mean frequencies by up to 2%.", "Modes with a negative Grüneisen parameter cancel 6% of what the rest adds to the mean coefficient. In the coarser set that share is 4%.", "In DFT the crystal has no imaginary mode at the wavevectors that were calculated for these numbers, near the volume that zero-point motion gives it. It is stable throughout the zone in the learned potentials PET-OMAD, PET-MAD and PET-OMat, on structures that the potentials relaxed and DFT didn't.", "A separate calculation of its harmonic spectrum, by frozen waves, found no imaginary mode at its own wavevectors."]}, "run_times": {"this_property": ["The learned potential PET-OMAD, relaxation, and quasi-harmonic phonons in supercells (20-atom unit cell): 4.1 min on 4 vCPUs (AMD EPYC).", "The learned potential PET-MAD, relaxation, and quasi-harmonic phonons in supercells (20-atom unit cell): 6.3 min on 4 vCPUs (AMD EPYC).", "The learned potential PET-OMat, relaxation, and quasi-harmonic phonons in supercells (20-atom unit cell): 2.8 min on 4 vCPUs (AMD EPYC).", "r²SCAN single point, 24 runs (20 atoms, 180 k-points): 10 to 34 s each on 4 vCPUs, summing to 8.0 min.", "r²SCAN single point, 256 runs (40 atoms, 32 k-points): 6 to 29 s each on 16 vCPUs, summing to 49 min.", "Together these used 15 vCPU-hours."]}}